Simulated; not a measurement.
{"formula": "Mg3Au4In4", "space_group": "Immm", "property": "relaxed structure and formation energy", "method": {"name": "r²SCAN", "program": "our DFT code", "known_error": "On alloys and other crystals with few anions or none in our tests, it missed measured formation enthalpies by 0.05 eV per atom and volumes by 1.5% on average. Its competing phases and elements may have used any of our builds. Put on one zero, their energies agreed within 0.13 meV per atom in nine of ten, but about one magnetic run in fifty ended in another state."}, "notes": ["The values with spin–orbit coupling rest on a further run, with no atom moved. All the others leave it out. In our tests on six compounds, our DFT code and VASP differed by 0.01 eV per atom on average in the coupling's effect on the formation energy.", "The hull is built from a list of measured and predicted phases of these elements, in the same method. Most of those were relaxed by a learned potential and then loosely by DFT, which in a few left the potential's cell as it was.", "In our tests the cohesive energies of 22 transition metals missed by 0.4 eV per atom on average, and a compound carries its elements' errors in proportion.", "The states at the Fermi level are averaged over about 0.1 eV.", "A label such as Mg1 counts that element's sites, in the structure's order.", "The formation energy is relative to hcp Mg, fcc Au and tetragonal In.", "Our list of phases has no other structure of this formula, so none was compared."], "caution": "Some of these results are doubtful; see the notes after them.", "structure": {"cell": {"a": 3.329, "b": 8.222, "c": 16.625}, "sites": [["Mg", "2a", 0, 0, 0], ["Mg", "4j", 0.5, 0, 0.4066], ["Au", "4h", 0, 0.2186, 0.5], ["Au", "4i", 0, 0, 0.2656], ["In", "8l", 0, 0.308, 0.3387]], "relaxed_in": "r²SCAN", "before_relaxation": {"source": "a guess, made by putting other elements into a known structure and scaling its cell", "space_group": "Immm", "cell": {"a": 4.291, "b": 7.6, "c": 14.873}, "sites": [["Mg", "2a", 0, 0, 0], ["Mg", "4j", 0.5, 0, 0.3796], ["Au", "4h", 0, 0.1873, 0.5], ["Au", "4i", 0, 0, 0.2214], ["In", "8l", 0, 0.3007, 0.3291]]}}, "values": {"formation_energy_eV_per_atom": -0.365, "energy_above_hull_meV_per_atom": 87, "cohesive_energy_eV_per_atom": 2.95, "band_gap_eV": 0.0, "states_at_fermi_level_per_eV_per_atom": 0.34, "unenhanced_sommerfeld_coefficient_mJ_per_K2_per_mol_of_atoms": 0.8, "density_g_per_cm3": 9.64, "volume_Å3_per_atom": 20.68, "magnetic_order": "none", "formation_energy_with_spin_orbit_eV_per_atom": -0.376, "band_gap_with_spin_orbit_eV": 0.0, "states_at_fermi_level_with_spin_orbit_per_eV_per_atom": 0.34, "dimensions_of_bonding": 3, "is_polar": false, "nearest_neighbours_Å": {"Au–In": 2.78, "Mg–Au": 2.85}, "neighbours": {"Mg1": "4 Au at 2.85 Å, 2 Mg at 3.33 Å and 8 In at 3.53 Å", "Mg2": "6 Au (2 at 2.87 and 4 at 2.90 Å), 3 Mg (1 at 3.11 and 2 at 3.33 Å) and 4 In at 3.23 Å", "Au1": "2 In at 2.78 Å, 6 Mg (2 at 2.85 and 4 at 2.90 Å) and 2 Au at 3.33 Å", "Au2": "6 In (2 at 2.81 and 4 at 2.88 Å), 2 Mg at 2.87 Å and 2 Au at 3.33 Å", "In": "4 Au (1 at 2.78, 1 at 2.81 and 2 at 2.88 Å), 5 In (1 at 3.16, 2 at 3.33 and 2 at 3.52 Å) and 4 Mg (2 at 3.23 and 2 at 3.53 Å)"}, "lowest_mixture_of_other_formulas": [{"formula": "MgAuIn", "space_group": "F-43m", "share_of_atoms": 0.409, "formation_energy_eV_per_atom": -0.464, "structure_is_from": "Alexandria"}, {"formula": "MgAu3In5", "space_group": "C2/c", "share_of_atoms": 0.409, "formation_energy_eV_per_atom": -0.369, "structure_is_by_analogy": true}, {"formula": "MgAu", "space_group": "Pm-3m", "share_of_atoms": 0.182, "formation_energy_eV_per_atom": -0.61, "structure_is_from": "the Materials Project"}], "energy_above_that_mixture_meV_per_atom": 87}, "notes_on_the_results": {"notes": ["DFT reaches this structure both by itself and after a learned potential has taken the relaxation's first steps. No distortion of lower symmetry was looked for, except any that an order of spins or orbitals brings, so the crystal may be unstable against one.", "The crystal's relaxation moved far from the starting structure.", "No lower state came from starting with parallel spins."]}, "run_times": {"relaxation_and_ground_state": ["The learned potential PET-MAD, first guess at the structure, which DFT may not use (11 atoms): 12 s on 4 vCPUs (AMD EPYC).", "Our DFT code, r²SCAN single point, 6 runs (11 atoms): from 12 s (40 k-points, spin-polarised) to 25 s (405 k-points) on 4 vCPUs, summing to 1.9 min.", "Our DFT code, r²SCAN relaxation, 2 runs (11 atoms, 6 steps): 14 s (192 k-points) and 19 s (405 k-points) on 16 vCPUs (AMD EPYC).", "Our DFT code, r²SCAN relaxation, 2 runs (11 atoms): 18 s (64 k-points, 6 steps) and 29 s (60 k-points, 11 steps) on 4 vCPUs.", "Our DFT code, r²SCAN single point with band energies (11 atoms, 192 k-points, bands at 176 k-points): 15 s on 16 vCPUs (AMD EPYC).", "Our DFT code, r²SCAN single point with density of states (11 atoms, 80 k-points, 640-point k-mesh for the density of states): 10 s on 16 vCPUs (AMD EPYC).", "Our DFT code, r²SCAN+SOC single point with density of states (11 atoms, 80 k-points, 640-point k-mesh for the density of states): 32 s on 16 vCPUs (AMD EPYC).", "Together these used 36 vCPU-minutes."]}}